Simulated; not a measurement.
{"formula": "C8H14O10", "space_group": "P2_1/c", "property": "refractive index and optical absorption", "method": {"name": "r²SCAN+rVV10 by independent particles, moved to HSE06's gap, without excitons, local fields, phonons or spin–orbit coupling", "program": "dft", "known_error": "In our tests on three crystals of molecules or rare-gas atoms the refractive index was 6 to 9% too high, partly because their relaxed cells are denser than the measured ones."}, "notes": ["Local fields, which are strong in a molecule or a molecular ion, would lower the index most along its bonds, and can halve the birefringence, though they hardly changed a carbonate's.", "The onsets rest on HSE06's gap, which is too narrow in such crystals, and leave out excitons, which lower a real edge and so take back much of that error, or reverse it. In our two tests, that gap lay 0.3 and 0.4 eV above the measured edge of absorption.", "Coordinates of k are in the reciprocal axes of the conventional cell.", "The remaining notes are on the crystal's structure and ground state.", "In a crystal of molecules, the gap in r²SCAN+rVV10 was typically 35 to 45% narrower than by G₀W₀ in our tests."], "structure": {"cell": {"a": 7.24, "b": 9.16, "c": 8.535, "beta": 110.24}, "sites": [["C", "4e", 0.0534, 0.077, 0.2192], ["C", "4e", 0.0701, 0.5218, 0.4528], ["C", "4e", 0.2129, 0.6408, 0.5467], ["C", "4e", 0.3535, 0.6869, 0.461], ["H", "4e", 0.1503, 0.0751, 0.9375], ["H", "4e", 0.1343, 0.7369, 0.5664], ["H", "4e", 0.1603, 0.0284, 0.4499], ["H", "4e", 0.2355, 0.1743, 0.6567], ["H", "4e", 0.3036, 0.6023, 0.671], ["H", "4e", 0.3363, 0.0207, 0.7035], ["H", "4e", 0.466, 0.1617, 0.542], ["O", "4e", 0.0697, 0.5151, 0.841], ["O", "4e", 0.1327, 0.1968, 0.2426], ["O", "4e", 0.3053, 0.0977, 0.6184], ["O", "4e", 0.3883, 0.6151, 0.3536], ["O", "4e", 0.4387, 0.6873, 0.0157]], "relaxed_in": "r²SCAN+rVV10", "starting_structure": "a measured one from the Crystallography Open Database"}, "values": {"refractive_index_at_long_wavelengths": 1.57, "electronic_permittivity": 2.48, "refractive_index_at_589_nm": 1.59, "refractive_index_at_589_nm_by_polarisation": {"nearly perpendicular to the bc plane": 1.52, "at 5° from c": 1.61, "along b": 1.63}, "birefringence_at_long_wavelengths": 0.103, "birefringence_at_589_nm": 0.109, "abbe_number": 66, "onset_of_direct_absorption_at_1_per_μm_eV": 6.72, "onset_above_band_gap_eV": 0.04, "onset_of_direct_absorption_at_10_per_μm_eV": 7.63, "direct_absorption_at_589_nm_per_μm": 0, "efficiency_of_an_ideal_solar_cell_0.5_μm_thick_by_direct_absorption_percent": 0.0}, "ground_state": {"method": "r²SCAN+rVV10", "program": "dft", "energy_above_hull_meV_per_atom": 86, "magnetic_order": "none"}, "notes_on_the_results": {"notes": ["Every transition is moved up by 1.37 eV, which makes the least direct gap 6.71 eV, as in HSE06. The band gap in HSE06 is 6.68 eV, and without phonons nothing is absorbed between the two.", "The transition across r²SCAN+rVV10's least direct gap, at a point near k = (0.09, 0.04, −0.35), is weak: its Kane energy 2|p|²/m is 0.05 eV, as a mean over polarisations. The first transition at that point whose mean Kane energy is 1 eV or more lies 0.99 eV higher.", "Some polarisation reaches 1 per μm at 6.71 eV, and at 6.80 eV all of them do, a spread of 0.09 eV. The first polarisation lies perpendicular to the ab plane and the last at 6° from a, 86° apart.", "Up to 14 eV, the mean ε₂, smoothed by 0.1 eV, has peaks of 3.4 at 8.6 eV and 1.7 at 9.9 eV.", "The remaining notes are on the crystal's structure and ground state.", "Its volume ends 9% smaller than in the measured structure from which it began. The calculation leaves out thermal and zero-point expansion."]}, "run_times": {"this_property": ["HSE06 single point with band energies (64 atoms, 12 k-points, bands at 9 k-points): 35 s on 16 vCPUs (AMD EPYC).", "r²SCAN+rVV10 single point with independent-particle optics (64 atoms, 36 k-points, 246 bands, k·p interpolation between the k-points): 38 s on 16 vCPUs (AMD EPYC).", "r²SCAN+rVV10 single point with independent-particle optics (64 atoms, 36 k-points, 1 k-point for the optics, 98 empty bands): 26 s on 16 vCPUs (AMD EPYC).", "Together these used 26 vCPU-minutes."]}}